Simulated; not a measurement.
{"formula": "SrNpBr6", "space_group": "C2/m", "property": "effective masses", "method": {"name": "r²SCAN+rVV10 without spin–orbit coupling or phonons, as the bare bands' conductivity masses, averaged over each edge's carriers at 300 K", "program": "The DFT code and BoltzTraP2 26.3.1"}, "notes": ["A carrier's mass is the harmonic mean over directions.", "The distance to the next band is the least at one k-point, among the states within 0.1 eV of the edge.", "A density-of-states mass is that of one band with both spins which would hold as many carriers.", "The moments are held in their order, which a real crystal may have lost at 300 K. Another order, even of nearly the same energy, can halve or double a heavy mass.", "In reality an actinide's 5f bands are much changed by spin–orbit coupling and by correlation, which are left out, so the figures for any edge that is made of them are only a rough guide.", "Coordinates of k are in the reciprocal axes of the conventional cell.", "The remaining notes are on the crystal's structure and ground state.", "A partly filled 5f shell has several states in r²SCAN, and a calculation can end in one that is up to 0.1 eV per atom above the lowest, with another gap and another ranking of the magnetic orders.", "The ground state's moments on neptunium are the spins alone, without the orbital moments that spin–orbit coupling brings. The real moments on neptunium, and their order, may be quite different, or they may vanish.", "r²SCAN puts the filled 5f levels of neptunium too high and the empty ones too low, so the real gap may be much wider than r²SCAN's, as it was by 1.5 to 2 eV in our tests of three dioxides.", "r²SCAN+rVV10 can choose the wrong magnetic order, or give one to a crystal that really has none."], "caution": "Some of these results are doubtful; see the notes after them.", "structure": {"cell": {"a": 7.274, "b": 11.57, "c": 7.13, "beta": 106.11}, "sites": [["Sr", "2a", 0, 0, 0], ["Np", "2d", 0, 0.5, 0.5], ["Br", "4i", 0.2415, 0, 0.7173], ["Br", "8j", 0.2147, 0.3327, 0.7424]], "relaxed_in": "r²SCAN+rVV10", "starting_structure": "a calculated one from the Alexandria database"}, "values": {"electron_mass_mₑ": 7.6, "electron_masses_by_direction_mₑ": {"at 11° from the normal to the ab plane": 4.9, "at 11° from a": 8.2, "along b": 14}, "electron_mass_within_layers_mₑ": 6.1, "electron_density_of_states_mass_mₑ": 3.8, "effective_density_of_conduction_states_at_300_K_per_cm3": 1.9e+20, "conduction_bottom_at": "zone-boundary point k = (0, 0, 0.5)", "distance_to_the_next_conduction_band_of_its_spin_eV": 0.01, "distance_to_the_conduction_bottom_of_the_other_spin_eV": 0.69, "hole_mass_mₑ": 7.4, "hole_masses_by_direction_mₑ": {"at 5° from c": 6.2, "along b": 6.7, "at 5° from the normal to the bc plane": 11}, "hole_mass_within_layers_mₑ": 7.8, "hole_density_of_states_mass_mₑ": 3.5, "effective_density_of_valence_states_at_300_K_per_cm3": 1.6e+20, "valence_top_at": "zone-boundary point k = (0, 1, 0.5)", "distance_to_the_next_valence_band_of_its_spin_eV": 0.01, "distance_to_the_valence_top_of_the_other_spin_eV": 0.48}, "ground_state": {"method": "r²SCAN+rVV10", "program": "dft", "energy_above_hull_meV_per_atom": 17, "magnetic_order": "ferromagnetic", "kind_of_order_is_decided_in_this_method": false}, "notes_on_the_results": {"notes": ["The gap of these bands, 1.50 eV, is well under HSE06's, 2.90, so their edges may be other states than the real ones, or have other shapes.", "The remaining notes are on the crystal's structure and ground state.", "The magnetic order is undecided, since the lowest states are too close to rank with confidence.", "The gap depends on the order: in r²SCAN+rVV10 and on the same k-points, another state, with opposed spins and no net moment, has a gap that is 0.12 eV wider."], "on_the_method": {"known_error": "We have no test on magnets or on bands as narrow as its electrons' and holes', whose masses depend strongly on the functional, and whose real carriers often hop as small polarons."}}, "run_times": {"this_property": ["r²SCAN+rVV10 single point with band energies, 4 runs (8 atoms, 180 k-points, spin-polarised): from 47 s (bands at 320 k-points) to 72 s (bands at 296 k-points) on 16 vCPUs (Intel Xeon), summing to 3.9 min.", "BoltzTraP2, band interpolation and Boltzmann transport (8 atoms, 9 bands, 316 irreducible k-points): 5 s on 4 vCPUs (AMD EPYC).", "Together these used 63 vCPU-minutes."]}}